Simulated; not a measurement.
{"material": "Pd(111) on Sn-ended CaSnO₃(010) (orthorhombic perovskite structure)", "family": "metal films on oxides and halides", "design": {"metal": "Pd(111)", "substrate": "CaSnO3(010):Sn"}, "interface": "Pd(111) on Sn-ended CaSnO₃(010) (orthorhombic perovskite structure)", "metal_structure": "fcc", "model": "A clean film on a clean face, at 0 K. It is strained to a common cell with at least six of its atoms to a layer, and never to a smaller one or a multiple of that, even where the two lattices match, so it usually meets the face at many different sites. The work of adhesion is the work to part them, or twice the metal's surface energy if that is less. The contact angle follows from it by the Young–Dupré equation.", "method": "r²SCAN+rVV10 with PAW at 450 eV, in the DFT code. The learned potential PET-MAD searched for the face's reconstruction and the film's placing, and DFT relaxed the lowest that it found, with the ceramic's lower half held and the film's outer layers rigid. There is no dipole correction. Each material's crystal and surface energy, and an insulator's band edges, were calculated once beforehand, and aren't among this design's timed runs.", "check_against_measurements": {"summary": "The work of adhesion was compared with published wetting, mostly read at second hand (Harding 1970, Ogino 1973, Li 1992, Gladkikh 2015, and others). Nearly all is of liquid drops, whose works were divided by 0.78, the median ratio of the liquids' measured tensions to the calculated surface energies. On 46 pairs, changes were 0.73 J/m² off, against 0.84 for predicting none, but changes of substrate alone were no better than predicting none, and Fe, Co and Ni on silica came out about 1 J/m² too low. So the least change is supported only for a change of metal. A single contact angle, fitted to all pairs, does better, at 0.60. Pairs that reacted in the laboratory were left out, though some are allowed here, such as Ti on MgO. The angle was not scored, and the height and the barrier are unchecked. Three pairs that were found later, on Y₂O₃ and BaTiO₃, were missed by 0.4 to 0.6 J/m², and leave those figures nearly as they are. Only 16 of the listed crystals were compared, so the rest are unchecked, as are films of Sb, Bi and compounds.", "properties": {"work of adhesion": {"bar": "missed, with an error in a change of 0.73 J/m² where at most 0.45 was allowed, and 73% of signs right where 80% were needed", "least_change_taken_as_resolved": "0.8 J/m²"}}, "failed": {"a work of adhesion's change between two substrates": "an error in a change of 0.68 J/m², against a bar of 0.45 and 0.60 for predicting no change"}}, "warnings": ["This face's ending names its highest atoms, or an ionic crystal's highest cation, which needn't make up its whole outer plane."], "work_of_adhesion_J_per_m2": 1.89, "work_to_part_J_per_m2": 1.89, "work_to_part_before_sides_relax_J_per_m2": 2.25, "work_to_part_by_PET_MAD_J_per_m2": 1.43, "given_back_as_sides_relax_J_per_m2": {"film": 0.04, "ceramic": 0.31}, "contact_angle_degrees": 90, "metal_surface_energy_J_per_m2": 1.89, "ceramic_surface_energy_mean_of_both_faces_J_per_m2": 1.57, "first_layer_above_highest_ceramic_atom_angstrom": 1.97, "first_layer_to_nearest_ceramic_atom": {"Pd–Ca": {"least_angstrom": 4.43, "mean_angstrom": 4.69, "film_atoms": 14, "film_atoms_near_the_least": 8, "near_means_within_angstrom": 0.35}, "Pd–O": {"least_angstrom": 2.08, "mean_angstrom": 2.66, "film_atoms": 14, "film_atoms_near_the_least": 6, "near_means_within_angstrom": 0.35}, "Pd–Sn": {"least_angstrom": 2.6, "mean_angstrom": 2.92, "film_atoms": 14, "film_atoms_near_the_least": 9, "near_means_within_angstrom": 0.35}}, "in_the_top_angstrom_of_a_cell_of_the_bare_face": "4 O and 2 Sn", "area_angstrom2": 93.5, "film_principal_strains": [0.0526, -0.0323], "angle_as_laid_between_film_shortest_in_plane_bond_and_face_shortest_repeat_degrees": 0.0, "k_mesh": [5, 2, 1], "electron_barrier_with_HSE06_edges_eV": 1.93, "ceramic_HSE06_gap_on_its_mesh_eV": 4.28, "barrier_range_over_the_middle_atoms_eV": 0.17, "barrier_definition": "The bulk's HSE06 conduction edge, lined up on the electrostatic potential at the slab's middle atoms, less the slab's r²SCAN+rVV10 Fermi level. The range is the span of those atoms' line-ups. That span is between single sites of a thin, relaxed slab, and isn't the mean's error. In 173 test designs the innermost atoms alone moved the mean by at most about 0.25 eV.", "bulk_HSE06_and_r2SCAN_edges_seconds_on_16_CPUs": 194, "crystals": ["CaSnO₃ is indexed in Pnma, with a = 5.670 Å, b = 7.870 Å, c = 5.498 Å, as DFT relaxed it. It started from the Crystallography Open Database's entry 9015404, which PET-MAD relaxed first."], "structure_relaxed_by_PET_MAD": {"cell_angstrom": [[5.498, 0.0, 0.0], [0.0, 17.011, 0.0], [0.0, 0.0, 33.986]], "elements": ["Ca", "Ca", "Ca", "Ca", "Ca", "Ca", "O", "O", "O", "O", "O", "O", "O", "O", "O", "O", "O", "O", "Sn", "Sn", "Sn", "Sn", "Sn", "Sn", "O", "O", "O", "O", "O", "O", "Ca", "Ca", "Ca", "Ca", "Ca", "Ca", "O", "O", "O", "O", "O", "O", "O", "O", "O", "O", "O", "O", "Sn", "Sn", "Sn", "Sn", "Sn", "Sn", "O", "O", "O", "O", "O", "O", "Ca", "Ca", "Ca", "Ca", "Ca", "Ca", "O", "O", "O", "O", "O", "O", "O", "O", "O", "O", "O", "O", "Sn", "Sn", "Sn", "Sn", "Sn", "Sn", "O", "O", "O", "O", "O", "O", "Ca", "Ca", "Ca", "Ca", "Ca", "Ca", "O", "O", "O", "O", "O", "O", "O", "O", "O", "O", "O", "O", "Sn", "Sn", "Sn", "Sn", "Sn", "Sn", "O", "O", "O", "O", "O", "O", "Pd", "Pd", "Pd", "Pd", "Pd", "Pd", "Pd", "Pd", "Pd", "Pd", "Pd", "Pd", "Pd", "Pd", "Pd", "Pd", "Pd", "Pd", "Pd", "Pd", "Pd", "Pd", "Pd", "Pd", "Pd", "Pd", "Pd", "Pd", "Pd", "Pd", "Pd", "Pd", "Pd", "Pd", "Pd", "Pd", "Pd", "Pd", "Pd", "Pd", "Pd", "Pd", "Pd", "Pd", "Pd", "Pd", "Pd", "Pd", "Pd", "Pd", "Pd", "Pd", "Pd", "Pd", "Pd", "Pd"], "positions_angstrom": [[2.871, 0.36, 5.681], [2.871, 6.03, 5.681], [2.871, 11.7, 5.681], [5.37, 3.195, 5.681], [5.37, 8.865, 5.681], [5.37, 14.535, 5.681], [3.223, 2.606, 5.5], [3.223, 8.276, 5.5], [3.223, 13.946, 5.5], [5.018, 5.441, 5.5], [5.018, 11.111, 5.5], [5.018, 16.782, 5.5], [1.713, 4.588, 7.066], [1.713, 10.258, 7.066], [1.713, 15.929, 7.066], [1.03, 1.754, 7.066], [1.03, 7.424, 7.066], [1.03, 13.094, 7.066], [2.73, 2.85, 7.451], [2.73, 8.521, 7.451], [2.73, 14.191, 7.451], [0.014, 0.015, 7.451], [0.014, 5.686, 7.451], [0.014, 11.356, 7.451], [3.796, 1.109, 7.883], [3.796, 6.779, 7.883], [3.796, 12.45, 7.883], [4.446, 3.944, 7.883], [4.446, 9.614, 7.883], [4.446, 15.285, 7.883], [2.822, 5.36, 9.44], [2.822, 11.03, 9.44], [2.822, 16.701, 9.44], [5.422, 2.525, 9.439], [5.422, 8.195, 9.439], [5.422, 13.866, 9.439], [2.181, 3.057, 9.436], [2.181, 8.728, 9.436], [2.181, 14.398, 9.436], [0.565, 0.222, 9.436], [0.565, 5.892, 9.436], [0.565, 11.563, 9.436], [4.416, 3.97, 10.986], [4.416, 9.64, 10.986], [4.416, 15.31, 10.986], [3.829, 1.135, 10.986], [3.829, 6.805, 10.986], [3.829, 12.475, 10.986], [0.001, 17.01, 11.4], [0.001, 5.67, 11.4], [0.001, 11.34, 11.4], [2.747, 2.834, 11.4], [2.747, 8.505, 11.4], [2.747, 14.175, 11.4], [1.084, 1.697, 11.836], [1.084, 7.367, 11.836], [1.084, 13.038, 11.836], [1.665, 4.532, 11.836], [1.665, 10.203, 11.836], [1.665, 15.873, 11.836], [2.676, 0.295, 13.386], [2.675, 5.965, 13.392], [2.678, 11.652, 13.376], [0.069, 3.122, 13.393], [0.068, 8.812, 13.377], [0.08, 14.485, 13.388], [3.302, 2.616, 13.395], [3.312, 8.286, 13.37], [3.316, 13.981, 13.378], [4.938, 5.437, 13.381], [4.934, 11.136, 13.371], [4.944, 16.816, 13.394], [1.672, 4.531, 14.978], [1.667, 10.206, 14.916], [1.672, 15.88, 14.952], [1.08, 1.703, 14.977], [1.072, 7.368, 14.93], [1.094, 13.045, 14.936], [2.75, 2.825, 15.385], [2.741, 8.506, 15.339], [2.76, 14.184, 15.36], [5.504, -0.003, 15.386], [5.489, 5.667, 15.358], [5.506, 11.344, 15.342], [3.842, 1.141, 15.835], [3.815, 6.799, 15.742], [3.846, 12.483, 15.754], [4.415, 3.963, 15.793], [4.413, 9.644, 15.733], [4.428, 15.312, 15.783], [2.8, 5.367, 17.302], [2.839, 11.047, 17.293], [2.844, 16.717, 17.407], [5.416, 2.524, 17.358], [5.415, 8.216, 17.274], [5.449, 13.872, 17.32], [2.174, 3.032, 17.408], [2.16, 8.737, 17.32], [2.204, 14.362, 17.349], [0.578, 0.197, 17.391], [0.562, 5.907, 17.343], [0.59, 11.54, 17.328], [4.364, 4.06, 18.795], [4.351, 9.706, 18.714], [4.378, 15.354, 18.805], [3.946, 1.222, 18.917], [3.853, 6.889, 18.709], [3.942, 12.524, 18.756], [0.019, 16.94, 19.361], [-0.055, 5.717, 19.29], [0.002, 11.274, 19.273], [2.783, 2.868, 19.358], [2.758, 8.496, 19.261], [2.803, 14.093, 19.298], [1.107, 1.705, 19.78], [0.901, 7.605, 19.632], [1.016, 13.091, 19.656], [1.728, 4.757, 19.691], [1.832, 10.354, 19.639], [1.804, 15.896, 19.65], [2.414, 15.55, 21.704], [5.172, 15.445, 21.748], [4.07, 17.872, 21.743], [2.988, 20.274, 21.912], [6.813, 17.979, 21.803], [5.674, 20.342, 21.822], [4.579, 22.761, 21.781], [3.341, 25.177, 21.779], [7.385, 22.648, 21.701], [6.075, 25.106, 21.675], [4.879, 27.619, 21.755], [3.634, 13.06, 21.73], [7.638, 27.611, 21.706], [6.379, 13.042, 21.741], [2.264, 13.895, 23.98], [5.015, 13.858, 24.009], [3.805, 16.276, 23.982], [2.648, 18.706, 24.065], [6.55, 16.325, 23.992], [5.374, 18.737, 24.032], [4.278, 21.197, 24.061], [3.069, 23.594, 23.997], [7.011, 21.175, 24.051], [5.853, 23.609, 24.008], [4.67, 26.018, 24.0], [3.439, 28.44, 23.984], [7.393, 26.033, 23.99], [6.21, 28.466, 24.002], [2.05, 12.296, 26.239], [4.798, 12.296, 26.239], [3.62, 14.726, 26.239], [2.442, 17.156, 26.239], [6.369, 14.726, 26.239], [5.191, 17.156, 26.239], [4.013, 19.586, 26.239], [2.835, 22.016, 26.239], [6.762, 19.586, 26.239], [5.584, 22.016, 26.239], [4.406, 24.446, 26.239], [3.228, 26.876, 26.239], [7.155, 24.446, 26.239], [5.976, 26.876, 26.239], [2.311, 15.536, 28.486], [5.06, 15.536, 28.486], [3.882, 17.966, 28.486], [2.704, 20.396, 28.486], [6.631, 17.966, 28.486], [5.453, 20.396, 28.486], [4.275, 22.826, 28.486], [3.097, 25.256, 28.486], [7.024, 22.826, 28.486], [5.846, 25.256, 28.486], [4.668, 27.686, 28.486], [3.49, 13.106, 28.486], [7.416, 27.686, 28.486], [6.238, 13.106, 28.486]]}, "structure_relaxed_by_DFT": {"cell_angstrom": [[5.498, 0.0, 0.0], [0.0, 17.011, 0.0], [0.0, 0.0, 33.986]], "elements": ["Ca", "Ca", "Ca", "Ca", "Ca", "Ca", "O", "O", "O", "O", "O", "O", "O", "O", "O", "O", "O", "O", "Sn", "Sn", "Sn", "Sn", "Sn", "Sn", "O", "O", "O", "O", "O", "O", "Ca", "Ca", "Ca", "Ca", "Ca", "Ca", "O", "O", "O", "O", "O", "O", "O", "O", "O", "O", "O", "O", "Sn", "Sn", "Sn", "Sn", "Sn", "Sn", "O", "O", "O", "O", "O", "O", "Ca", "Ca", "Ca", "Ca", "Ca", "Ca", "O", "O", "O", "O", "O", "O", "O", "O", "O", "O", "O", "O", "Sn", "Sn", "Sn", "Sn", "Sn", "Sn", "O", "O", "O", "O", "O", "O", "Ca", "Ca", "Ca", "Ca", "Ca", "Ca", "O", "O", "O", "O", "O", "O", "O", "O", "O", "O", "O", "O", "Sn", "Sn", "Sn", "Sn", "Sn", "Sn", "O", "O", "O", "O", "O", "O", "Pd", "Pd", "Pd", "Pd", "Pd", "Pd", "Pd", "Pd", "Pd", "Pd", "Pd", "Pd", "Pd", "Pd", "Pd", "Pd", "Pd", "Pd", "Pd", "Pd", "Pd", "Pd", "Pd", "Pd", "Pd", "Pd", "Pd", "Pd", "Pd", "Pd", "Pd", "Pd", "Pd", "Pd", "Pd", "Pd", "Pd", "Pd", "Pd", "Pd", "Pd", "Pd", "Pd", "Pd", "Pd", "Pd", "Pd", "Pd", "Pd", "Pd", "Pd", "Pd", "Pd", "Pd", "Pd", "Pd"], "positions_angstrom": [[2.871, 0.36, 5.681], [2.871, 6.03, 5.681], [2.871, 11.7, 5.681], [5.37, 3.195, 5.681], [5.37, 8.865, 5.681], [5.37, 14.535, 5.681], [3.223, 2.606, 5.5], [3.223, 8.276, 5.5], [3.223, 13.946, 5.5], [5.018, 5.441, 5.5], [5.018, 11.111, 5.5], [5.018, 16.782, 5.5], [1.713, 4.588, 7.066], [1.713, 10.258, 7.066], [1.713, 15.929, 7.066], [1.03, 1.754, 7.066], [1.03, 7.424, 7.066], [1.03, 13.094, 7.066], [2.73, 2.85, 7.451], [2.73, 8.521, 7.451], [2.73, 14.191, 7.451], [0.014, 0.015, 7.451], [0.014, 5.686, 7.451], [0.014, 11.356, 7.451], [3.796, 1.109, 7.883], [3.796, 6.779, 7.883], [3.796, 12.45, 7.883], [4.446, 3.944, 7.883], [4.446, 9.614, 7.883], [4.446, 15.285, 7.883], [2.822, 5.36, 9.44], [2.822, 11.03, 9.44], [2.822, 16.701, 9.44], [5.422, 2.525, 9.439], [5.422, 8.195, 9.439], [5.422, 13.866, 9.439], [2.181, 3.057, 9.436], [2.181, 8.728, 9.436], [2.181, 14.398, 9.436], [0.565, 0.222, 9.436], [0.565, 5.892, 9.436], [0.565, 11.563, 9.436], [4.416, 3.97, 10.986], [4.416, 9.64, 10.986], [4.416, 15.31, 10.986], [3.829, 1.135, 10.986], [3.829, 6.805, 10.986], [3.829, 12.475, 10.986], [0.001, 17.01, 11.4], [0.001, 5.67, 11.4], [0.001, 11.34, 11.4], [2.747, 2.834, 11.4], [2.747, 8.505, 11.4], [2.747, 14.175, 11.4], [1.084, 1.697, 11.836], [1.084, 7.367, 11.836], [1.084, 13.038, 11.836], [1.665, 4.532, 11.836], [1.665, 10.203, 11.836], [1.665, 15.873, 11.836], [2.678, 0.3, 13.372], [2.675, 5.973, 13.376], [2.68, 11.658, 13.364], [0.074, 3.131, 13.378], [0.071, 8.818, 13.364], [0.08, 14.49, 13.375], [3.308, 2.612, 13.389], [3.317, 8.284, 13.366], [3.318, 13.979, 13.376], [4.934, 5.438, 13.376], [4.933, 11.136, 13.368], [4.944, 16.811, 13.391], [1.673, 4.536, 14.953], [1.671, 10.214, 14.903], [1.678, 15.89, 14.946], [1.081, 1.708, 14.962], [1.074, 7.374, 14.916], [1.092, 13.055, 14.929], [2.753, 2.832, 15.367], [2.746, 8.512, 15.326], [2.762, 14.189, 15.349], [5.508, 0.004, 15.374], [5.493, 5.672, 15.342], [5.508, 11.349, 15.331], [3.847, 1.148, 15.82], [3.82, 6.806, 15.735], [3.848, 12.489, 15.746], [4.414, 3.972, 15.78], [4.415, 9.65, 15.726], [4.428, 15.321, 15.778], [2.809, 5.373, 17.287], [2.843, 11.048, 17.276], [2.849, 16.716, 17.378], [5.418, 2.53, 17.335], [5.419, 8.218, 17.261], [5.451, 13.875, 17.303], [2.173, 3.045, 17.37], [2.163, 8.743, 17.294], [2.205, 14.378, 17.333], [0.586, 0.212, 17.376], [0.569, 5.91, 17.316], [0.596, 11.551, 17.305], [4.369, 4.064, 18.766], [4.358, 9.714, 18.689], [4.391, 15.364, 18.782], [3.927, 1.226, 18.862], [3.86, 6.893, 18.69], [3.939, 12.535, 18.723], [0.012, 16.965, 19.342], [-0.046, 5.718, 19.267], [-0.001, 11.29, 19.254], [2.781, 2.874, 19.322], [2.767, 8.505, 19.241], [2.81, 14.112, 19.28], [1.064, 1.773, 19.746], [0.92, 7.596, 19.598], [1.016, 13.116, 19.618], [1.735, 4.746, 19.649], [1.828, 10.361, 19.601], [1.816, 15.935, 19.632], [2.412, 15.518, 21.669], [5.172, 15.433, 21.708], [4.082, 17.879, 21.709], [2.989, 20.279, 21.879], [6.818, 17.953, 21.744], [5.687, 20.344, 21.741], [4.578, 22.769, 21.766], [3.344, 25.185, 21.773], [7.382, 22.665, 21.656], [6.083, 25.116, 21.635], [4.875, 27.615, 21.735], [3.634, 13.047, 21.698], [7.628, 27.597, 21.663], [6.378, 13.013, 21.693], [2.26, 13.898, 23.93], [5.009, 13.868, 23.963], [3.811, 16.276, 23.943], [2.649, 18.694, 24.012], [6.557, 16.33, 23.936], [5.381, 18.744, 23.98], [4.288, 21.188, 24.006], [3.073, 23.58, 23.956], [7.008, 21.17, 23.99], [5.869, 23.611, 23.962], [4.68, 26.021, 23.96], [3.435, 28.442, 23.942], [7.395, 26.037, 23.947], [6.213, 28.48, 23.954], [2.04, 12.29, 26.18], [4.789, 12.29, 26.18], [3.61, 14.72, 26.18], [2.432, 17.15, 26.18], [6.359, 14.72, 26.18], [5.181, 17.15, 26.18], [4.003, 19.581, 26.18], [2.825, 22.011, 26.18], [6.752, 19.581, 26.18], [5.574, 22.011, 26.18], [4.396, 24.441, 26.18], [3.218, 26.871, 26.18], [7.145, 24.441, 26.18], [5.967, 26.871, 26.18], [2.302, 15.53, 28.427], [5.05, 15.53, 28.427], [3.872, 17.96, 28.427], [2.694, 20.391, 28.427], [6.621, 17.96, 28.427], [5.443, 20.391, 28.427], [4.265, 22.821, 28.427], [3.087, 25.251, 28.427], [7.014, 22.821, 28.427], [5.836, 25.251, 28.427], [4.658, 27.681, 28.427], [3.48, 13.1, 28.427], [7.406, 27.681, 28.427], [6.228, 13.1, 28.427]]}, "run_times": ["search of a film's placings with PET-MAD (176 atoms): 186 s on 16 vCPUs (AMD EPYC).", "r²SCAN+rVV10 relaxation of a slab, 5 runs (56 to 176 atoms): 40 to 1,071 s each on 16 vCPUs (AMD EPYC, Intel Xeon).", "r²SCAN+rVV10 levels of a slab (176 atoms): 264 s on 16 vCPUs (AMD EPYC)."]}